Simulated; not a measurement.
{"formula": "Sc4PtAg2In", "space_group": "R-3m", "property": "plasma frequency and Fermi velocity", "method": {"name": "r²SCAN", "program": "The DFT code and BoltzTraP2 26.3.1", "known_error": "In our tests on 28 metals, its plasma frequencies missed the measured ones by 13% in the median and were mostly too high, most of all in the magnets Fe and FeSn, at 1.7 and 2.6 times the measured."}, "notes": ["BoltzTraP2 interpolated the bands from 396 irreducible k-points. The sums over the Fermi surface are at 300 K, without spin–orbit coupling. The plasma frequency is Drude's, unscreened. All electrons are taken to have one mean free path λ, which isn't calculated. Correlations that make electrons heavier are left out."], "structure": {"cell": {"a": 4.838, "c": 23.56}, "sites": [["Sc", "6c", 0, 0, 0.1155], ["Sc", "6c", 0, 0, 0.3681], ["Pt", "3a", 0, 0, 0], ["Ag", "6c", 0, 0, 0.2416], ["In", "3b", 0, 0, 0.5]], "relaxed_in": "r²SCAN", "starting_structure": "a calculated one from the Alexandria database"}, "values": {"plasma_frequency_eV": 3.9, "rms_fermi_velocity_1e5_m_per_s": 4.06, "resistivity_times_mean_free_path_1e-16_ohm_m2": 13.8, "lowest_plasma_frequency_eV": 3.38, "highest_plasma_frequency_eV": 4.13, "resistivity_times_mean_free_path_along_best_axis_1e-16_ohm_m2": 12.5, "resistivity_times_mean_free_path_along_worst_axis_1e-16_ohm_m2": 17.5}, "ground_state": {"method": "r²SCAN", "program": "dft", "energy_above_hull_meV_per_atom": 8, "magnetic_order": "none"}, "notes_on_the_results": {"notes": ["The plasma frequency is 4.13 eV in the ab plane and 3.38 along c, with a root mean square of 3.90. On their own k-mesh, these sums have 0.70 states per eV and atom at the Fermi level.", "The resistivity times λ is 12.5 × 10⁻¹⁶ Ω m² in the ab plane and 17.5 along c, with a harmonic mean of 13.8."]}, "run_times": {"this_property": ["r²SCAN single point with band energies, 2 runs (8 atoms, 256 k-points): 13 s (bands at 58 k-points) and 20 s (bands at 144 k-points) on 4 vCPUs (AMD EPYC).", "r²SCAN single point with band energies, 3 runs (8 atoms, 256 k-points): from 12 s to 13 s (both of those: bands at 320 k-points) on 16 vCPUs (AMD EPYC), summing to 37 s.", "BoltzTraP2, band interpolation and Boltzmann transport, 3 runs (8 atoms, 5 bands): from 6 s (58 irreducible k-points) to 7 s (396 irreducible k-points) on 4 vCPUs (AMD EPYC), summing to 19 s.", "Together these used 13 vCPU-minutes."]}}